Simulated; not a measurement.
{"fragment": "SiH3SiH2", "formula": "Si2H5", "covered_by": "CO*, 9 in the cell, or 7.8 a nm²", "face": "NiSi₂(111)", "about": "Part of a network of reactions for the thermal atomic layer deposition of NiSi2 on itself. The slab was cut from the crystal at rev-vdW-DF2's lattice (a = 5.437 Å), and is 10.9 Å thick, with its lowest 50% of atoms held and Si outermost. In rev-vdW-DF2 it had the lowest surface energy of 18 endings of 9 low-index faces that aren't polar, each in its smallest cell, at chemical potentials midway between those of the film's equilibria with its two neighbouring solids. In rev-vdW-DF2's tests of this slab with Cl, CO and an adatom, a finer k-mesh than the energies' moved an energy of adsorption by up to 0.02 eV (2.5%), a wider cell (where the site was the same) by 0.009 eV (1.1%), and more held layers by 0.01 eV (1.2%), where the percentages are of those energies' mean size.", "method": "Plane-wave PAW DFT in our DFT code. rev-vdW-DF2 made the structures and vibrations, from starts that learned potentials proposed, and r²SCAN+rVV10, optB88-vdW and RPBE are single points on those structures. optB88-vdW is close kin to rev-vdW-DF2, so their agreement shows little. RPBE has no dispersion, so it binds large fragments too weakly, to the slab and to each other. A star marks what is adsorbed. Energies are electronic, with no zero-point energy unless they say so. PET-MAD ran with D3 dispersion. The slab is Ni36Si72, with its lowest 54 atoms held, in a cell of 1.15 nm² by 30 Å, with a dipole correction. Its k-mesh is 2×2 shifted for structures and 3×3 shifted for energies, which are extrapolated from a Gaussian smearing of 0.2 eV. Each energy had a search for lower electronic states. rev-vdW-DF2's also tested for a magnet, and the other methods have spin only where it found one. In a bond or a structure the slab's atoms are marked (s) and the layer's (l), and z is from the slab's highest atom under the layer alone. Atoms count as bonded within 1.22 times the sum of their covalent radii plus 0.1 Å, and hollows of different stacking aren't told apart. Wavenumbers are with the slab held still, so by the reduced mass the stretch of a bond to one of its atoms is too low, by up to about half where that atom is much the lighter. The layer is held still too, so the stretch of a heavy atom's bond to one of its light atoms can be several times too low. The layer's copies are spectators, and whatever the equation names is added to them. Every structure has that same count, which stay whole on the slab but are arranged anew, and its energy is taken against the layer alone, as its own search arranged it, which needn't be the lowest way. What is added can squeeze the spectators into the rest of a small cell, which can cost more than on a wide face at this coverage. Only a metal atom that is added, bare or in a complex, may bond to spectators, and not if one of its ligands is their like. Any other bond to one counts as another species, and so as another step. Whether such a layer would form, or last at a process's temperature, isn't tested here.", "the_layer_alone_in_rev-vdW-DF2": {"copies_by_their_bonds": {"C to 1 Si": 5, "C to 1 Ni and 1 Si": 4}}, "known_errors": ["Against 9 binding energies of H, O and small molecules on Ru, Rh and Ir, derived from measurements, the mean absolute error was 0.33 eV (29% of the mean size) in rev-vdW-DF2, 0.49 (43%) in r²SCAN+rVV10, 0.33 (29%) in optB88-vdW and 0.29 (25%) in RPBE. In rev-vdW-DF2, all of them were too strong. RPBE's error is mostly that of NH₃ and two alkanes, which it binds too weakly or not at all. In rev-vdW-DF2, 7 differences between them of over 0.2 eV (0.61 on average) were 25% off, and 100% had the right sign. So rev-vdW-DF2 missed our pass mark (0.2 eV and 25%, with differences under 50% off and 85% right in sign). Trends between faces are barely tested. No measured case had a halogen, a precursor or a large ligand, or was on Mo or a compound.", "That check is of clean faces. Among spectators only two values were checked, water's binding among O on Ru and CO's barrier to burning among O on Rh (with 0.44 of a layer, against the measured 0.5), and the mean absolute error was 0.18 eV (20% of the mean size) in rev-vdW-DF2, 0.33 (37%) in r²SCAN+rVV10, 0.18 (21%) in optB88-vdW and 0.27 (30%) in RPBE. These are too few for a pass.", "A lower arrangement may exist. A fragment that is no step's reactant has seldom had such a start.", "Of 161 random states and tops on covered faces, a search twice as long from another seed found one lower by over 0.1 eV for 29 (18%), by 1.12 eV at most, and only a higher one for 25. It found one for 1 of the 2 that had none.", "In 14 random cases with no spin in the narrower cells, VASP's r²SCAN+rVV10 gave the saddles' heights over their two ends within 0.008 eV of this program's on average (1.0% of their mean size), and 0.04 eV at worst."], "search": "The learned potential PET-MAD relaxed 121 starts, and then 96 changes to the lowest. Some were set aside, as two spectators came within bonding distance (52 starts); it bonded to a spectator (12 starts); it broke up (6 starts). Another learned potential relaxed the lowest again. DFT relaxed 4 of the proposed structures.", "reaction": "2 SiH4(g) → SiH3SiH2* + 1.5 H2(g)", "its_energy_eV": {"covered": {"rev-vdW-DF2": -0.66, "r²SCAN+rVV10": -0.76, "optB88-vdW": -0.77, "RPBE": 0.27, "range": "1.04 eV, 169% of their mean size (0.11 eV without RPBE)", "signs": "differ, but only by RPBE's"}, "clean": {"rev-vdW-DF2": -0.72, "r²SCAN+rVV10": -0.79, "optB88-vdW": -0.75, "RPBE": -0.15}}, "rise_from_the_clean_face_eV": {"rev-vdW-DF2": 0.06, "r²SCAN+rVV10": 0.04, "optB88-vdW": -0.02, "RPBE": 0.42, "range": "0.44 eV, 326% of their mean size (0.08 eV without RPBE)", "signs": "too near zero to tell"}, "in_rev-vdW-DF2": {"bonded": "Si to 1 Si", "bonded_on_the_clean_face": "Si to 1 Si", "bonds_to_the_slab_Å": {"Si1–Si(s)": [2.35]}, "own_bonds_Å": {"Si1–H2": 1.5, "Si1–H3": 1.5, "Si1–Si4": 2.36, "Si4–H5": 1.49, "Si4–H6": 1.5, "Si4–H7": 1.49}, "bader_charge_e": 0.16, "bader_charges_e": {"Si1": 1.32, "H2": -0.62, "H3": -0.63, "Si4": 1.98, "H5": -0.63, "H6": -0.65, "H7": -0.63}, "work_function_eV": {"the_layer_alone": 5.31, "with_it": 5.09}, "wavenumbers_cm-1": "58 78 96 105 191 262 353 423 477 491 641 656 831 885 910 914 2124 2125 2140 2168 2183", "to_the_nearest_spectators_Å": ["H6–O(l) 2.76", "H3–C(l) 2.79", "H2–O(l) 2.83"], "structure_Å": "Si1 0.00 0.00 2.04; H2 0.06 1.40 2.55; H3 1.34 -0.63 2.25; Si4 -1.62 -1.28 3.18; H5 -0.95 -2.41 3.89; H6 -2.57 -1.85 2.18; H7 -2.37 -0.44 4.14; Si(s) -0.27 0.05 -0.30; O(l) -5.19 -2.66 2.50; C(l) 3.90 0.19 1.47; O(l) 0.19 4.19 2.08"}, "doubts": ["Some of these results are doubtful; see the notes after them."], "notes_on_the_results": {"doubts": ["In rev-vdW-DF2 2 of 4 starts of SiH3SiH2* didn't stay as they were. The lowest of those bonded to a spectator, or changed or pushed off one, 0.53 eV below the given state, which may be short-lived.", "The layer itself may not last. In rev-vdW-DF2 a structure of it in which two copies came within bonding distance lay 0.56 eV lower, and was set aside."]}, "run_times": ["a search for a fragment's layers with the learned potential PET-MAD (144 atoms): 4,482 s on 16 vCPUs (AMD EPYC).", "anneals by molecular dynamics, and relaxations with a learned potential, and not DFT (126 atoms): 130 s on one shared H100.", "relaxations with a learned potential, and not DFT, 2 runs (126 to 133 atoms): 2 to 6 s each on one shared H100.", "rev-vdW-DF2 relaxation of a slab in our DFT code, 9 runs (126 to 133 atoms): 173 to 413 s each on 16 vCPUs (AMD EPYC).", "rev-vdW-DF2 single point on a slab in our DFT code, with a search for lower electronic states, 4 runs (126 to 133 atoms): 54 to 574 s each on 16 vCPUs (AMD EPYC, Intel Xeon).", "a search for a fragment's poses with the learned potential PET-MAD (115 atoms): 299 s on 16 vCPUs (AMD EPYC).", "a search for a fragment's poses among spectators with the learned potential PET-MAD (133 atoms): 1,305 s on 16 vCPUs (AMD EPYC).", "r²SCAN+rVV10 single point on a slab in our DFT code, with a search for lower electronic states, 2 runs (126 to 133 atoms): 183 to 231 s each on 16 vCPUs (AMD EPYC).", "optB88-vdW single point on a slab in our DFT code, with a search for lower electronic states, 2 runs (126 to 133 atoms): 84 to 225 s each on 16 vCPUs (AMD EPYC, Intel Xeon).", "RPBE single point on a slab in our DFT code, with a search for lower electronic states, 2 runs (126 to 133 atoms): 95 to 109 s each on 16 vCPUs (AMD EPYC, Intel Xeon).", "rev-vdW-DF2 force constants of an adsorbate by finite differences in our DFT code, 2 runs (133 atoms): 352 to 1,531 s each on 16 vCPUs (AMD EPYC, Intel Xeon)."]}